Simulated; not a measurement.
{"step": "Mo(acac)* → Mo* + acac*", "abbreviations": {"acac": "acetylacetonate, C5H7O2"}, "face": "Mo(321)", "about": "Part of a network of reactions for the thermal atomic layer deposition of Mo on itself. The slab was cut from the crystal at rev-vdW-DF2's lattice (a = 3.149 Å), and is 8.2 Å thick, with its lowest 45% of atoms held. It has narrow (110) terraces, between close-packed steps. In rev-vdW-DF2's tests of this slab with Cl, CO and an adatom, a finer k-mesh than the energies' moved an energy of adsorption by up to 0.02 eV (0.9%), a wider cell (where the site was the same) by 0.010 eV (0.5%), and more held layers by 0.007 eV (0.4%), where the percentages are of those energies' mean size.", "method": "Plane-wave PAW DFT in our DFT code. rev-vdW-DF2 made the structures and vibrations, from starts that learned potentials proposed, and r²SCAN+rVV10, optB88-vdW and RPBE are single points on those structures. optB88-vdW is close kin to rev-vdW-DF2, so their agreement shows little, and RPBE has no dispersion, so it binds large fragments too weakly. A star marks what is adsorbed. Each fragment is alone in its cell on a clean face, where a film that grows is crowded and rough. Energies are electronic, with no zero-point energy unless they say so. The slab is Mo66, with its lowest 30 atoms held, in a cell of 1.11 nm² by 27.5 Å, with a dipole correction. Its k-mesh is 2×2 shifted for structures and 3×3 for energies, which are extrapolated from a Gaussian smearing of 0.2 eV. Each energy had a search for lower electronic states. rev-vdW-DF2's also tested for a magnet, and the other methods have spin only where it found one. Wavenumbers are with the slab held still, so by the reduced mass the stretch of a bond to one of its atoms is too low, by up to about half where that atom is much the lighter. Reactants and products are each at their lowest found, and apart, from runs that aren't among those timed here. Atoms count as bonded within 1.22 times the sum of their covalent radii plus 0.1 Å, and hollows of different stacking aren't told apart.", "search": "The learned potential PET-MAD began 32 scans, and refined the lowest, which it also tried at 24 other places. Another learned potential climbed from 32 copies of the lowest tops. DFT tried 1 of the lowest paths, and a lower one may exist. Moves between sites and conformers are taken to be faster than the step. One calculator jumped between all these structures, which is the likely cause of any warning on its trajectory's energy.", "known_errors": ["Against 15 barriers of small molecules on Ru, Rh, Ir and NiAl, derived from measurements (three are those of functionals that match molecular beams, one of them RPBE), the mean absolute error was 0.41 eV (46% of the mean size) in rev-vdW-DF2, 0.50 (55%) in r²SCAN+rVV10, 0.35 (39%) in optB88-vdW and 0.16 (18%) in RPBE. On average rev-vdW-DF2 put the 7 from the gas 0.56 eV (77%) too low, the 5 splittings on the surface 0.29 eV (31%) too low and the 3 recombinations 0.28 eV (22%) too high. In rev-vdW-DF2, 29 differences between them of over 0.2 eV (0.87 on average) were 58% off, and 86% had the right sign. So rev-vdW-DF2 missed our pass mark (0.2 eV and 25%, with differences under 50% off and 85% right in sign). RPBE met it. Trends between faces are barely tested. No measured case had a halogen, a precursor or a large ligand, or was on Mo or a silicide.", "In all 26 whole reactions that were checked against tabulated enthalpies (of metal halides, carbonyls and RuO₄), all four methods put the way from the gaseous precursor to the film too far uphill, by a mean 1.6 to 1.9 eV a molecule (47% to 57% of the mean size). Their spread doesn't show this error, and how it's shared among the steps is unknown.", "A random 162 steps were searched again on PET-MAD alone, about three times as hard and from another seed. In rev-vdW-DF2 its top was over 0.1 eV lower (about 14% of a typical barrier) in 24, and that much higher in 11. Only 10 of the lower ones were converged saddles that lead to the products, and those were at most 0.5 eV lower.", "As a test of the program alone, VASP made r²SCAN+rVV10 single points on the same structures for 1099 steps of smaller fragments without spin. Its barriers differed from our DFT code's by a mean 0.004 eV (0.6% of their mean size), and by at most 0.03."], "outcome": "The top is a saddle that was converged on DFT's forces, with a negative curvature along its mode. DFT relaxations from its two sides gave the structures before and after it. Those could stop at 0.05 eV/Å, so either may be a shelf and no true minimum.", "top_above_the_reactants_eV": {"rev-vdW-DF2": 0.51, "r²SCAN+rVV10": 0.62, "optB88-vdW": 0.39, "RPBE": 0.06, "range": "0.56 eV, 142% of their mean size (0.23 eV without RPBE)"}, "reaction_energy_eV": {"rev-vdW-DF2": -0.03, "r²SCAN+rVV10": 0.05, "optB88-vdW": -0.02, "RPBE": -0.22, "range": "0.27 eV, of values near zero (0.08 eV without RPBE)", "signs": "differ, but only by RPBE's"}, "rates": {"about": "By transition-state theory, at kT/h over the highest in free energy of the top and the two sides, with no tunnelling, diffusion or count of equivalent paths. Where two fragments meet, a constant is per site, and is to be multiplied by both coverages. The adsorbate's atoms vibrate harmonically on a rigid slab, with imaginary modes and those under 50 cm⁻¹ raised to that, which understates the entropy of what is loosely bound.", "°C": [200, 300, 400], "forward": {"rev-vdW-DF2_zero_point_change_to_the_top_eV": 0.03, "rev-vdW-DF2_prefactor_over_the_top_at_300_°C_per_s": "3.0e+13", "log10_rate_constant_per_s": {"rev-vdW-DF2": [7.7, 8.7, 9.5], "r²SCAN+rVV10": [6.6, 7.8, 8.7], "optB88-vdW": [9.1, 9.9, 10.4], "RPBE": [12.5, 12.7, 12.8], "range": [5.9, 4.9, 4.1], "range_without_RPBE": [2.5, 2.1, 1.7]}}, "backward": {"rev-vdW-DF2_zero_point_change_to_the_top_eV": 0.02, "rev-vdW-DF2_prefactor_over_the_top_at_300_°C_per_s": "3.2e+13", "log10_rate_constant_per_s": {"rev-vdW-DF2": [7.5, 8.6, 9.4], "r²SCAN+rVV10": [7.2, 8.3, 9.1], "optB88-vdW": [9.0, 9.8, 10.4], "RPBE": [10.2, 10.8, 11.3], "range": [3.0, 2.5, 2.2], "range_without_RPBE": [1.8, 1.5, 1.3]}}}, "in_rev-vdW-DF2": {"apart": {"Mo(acac)*": "Mo to 6 Mo; C to 1 Mo (×2); O to 3 Mo (×2)", "Mo*": "Mo to 6 Mo", "acac*": "C to 1 Mo; O to 2 Mo (×2); C to 2 Mo (×2)"}, "along_the_path": {"before": {"eV_against_the_top_on_the_structures_mesh": -0.47, "parting_Mo1–C8_Å": 2.22, "bonded": "Mo to 6 Mo; C to 1 Mo (×2); O to 3 Mo (×2)"}, "top": {"eV_against_the_top_on_the_structures_mesh": 0.0, "parting_Mo1–C8_Å": 3.11, "bonded": "Mo to 6 Mo; O to 2 Mo (×2)"}, "after": {"eV_against_the_top_on_the_structures_mesh": -0.37, "parting_Mo1–C8_Å": 6.37, "bonded": "Mo to 6 Mo; O to 2 Mo (×2)"}}, "at_the_top": {"bonds_to_the_slab_Å": {"Mo1–Mo(s)": [2.44, 2.52, 2.72, 2.94, 2.98, 3.13], "O7–Mo(s)": [2.17, 2.18], "O15–Mo(s)": [2.17, 2.18]}, "own_bonds_Å": {"C2–C6": 1.49, "C6–O7": 1.32, "C6–C8": 1.41, "C8–C10": 1.41, "C10–C11": 1.49, "C10–O15": 1.33}, "bader_charge_e": -1.11, "bader_charges_e": {"Mo1": -0.09, "C2": 0.01, "C6": 0.62, "O7": -1.18, "C8": -0.09, "C10": 0.6, "C11": 0.02, "O15": -1.17}, "work_function_eV": {"clean": 4.45, "with_it": 3.6}, "d_band_centre_of_the_bonded_atoms_when_clean_eV": -0.18, "largest_move_of_a_slab_atom_Å": 0.13, "wavenumbers_cm-1": "70i 64 80 89 98 129 143 145 171 188 202 232 236 301 374 401 445 520 525 630 787 895 905 973 989 996 1000 1144 1242 1289 1314 1343 1348 1392 1403 1413 1433 1489 2858 2896 2946 2947 3035 3036 3082", "structure_Å": "Mo1 0.00 0.00 0.71; C2 3.34 -0.24 3.06; H3 4.29 -0.07 3.60; H4 2.62 -0.71 3.73; H5 3.57 -0.94 2.23; C6 2.83 1.05 2.51; O7 3.64 1.69 1.69; C8 1.57 1.58 2.88; H9 1.02 1.01 3.62; C10 1.06 2.85 2.57; C11 -0.17 3.39 3.21; H12 0.09 4.26 3.84; H13 -0.67 2.64 3.83; H14 -0.87 3.76 2.44; O15 1.70 3.68 1.75; Mo(s) -1.00 0.15 -1.51; Mo(s) 1.05 -1.77 -1.44; Mo(s) -0.06 2.54 -0.75; Mo(s) 1.95 0.65 -0.74; Mo(s) -0.94 -2.47 0.04; Mo(s) -2.99 -0.66 0.04; Mo(s) 2.96 3.04 0.11; Mo(s) 4.94 1.09 0.06; Mo(s) 0.98 4.88 0.07"}}, "run_times": ["a search for a fragment's poses with the learned potential PET-MAD (81 atoms): 797 s on 16 vCPUs (AMD EPYC).", "a search for a step's saddles with the learned potential PET-MAD (81 atoms): 1,355 s on 16 vCPUs (Intel Xeon).", "rev-vdW-DF2 search for a saddle and its ends in our DFT code, with the learned potential PET-MAD choosing the steps (81 atoms): 1,818 s on 16 vCPUs (Intel Xeon).", "rev-vdW-DF2 relaxation of a slab in our DFT code (66 atoms): 29 s on 16 vCPUs (AMD EPYC).", "rev-vdW-DF2 single point on a slab in our DFT code, with a search for lower electronic states, 3 runs (66 to 81 atoms): 27 to 356 s each on 16 vCPUs (AMD EPYC).", "r²SCAN+rVV10 single point on a slab in our DFT code, with a search for lower electronic states, 2 runs (66 to 81 atoms): 185 to 206 s each on 16 vCPUs (AMD EPYC).", "optB88-vdW single point on a slab in our DFT code, with a search for lower electronic states, 2 runs (66 to 81 atoms): 40 to 75 s each on 16 vCPUs (AMD EPYC, Intel Xeon).", "RPBE single point on a slab in our DFT code, with a search for lower electronic states, 2 runs (66 to 81 atoms): 35 to 97 s each on 16 vCPUs (AMD EPYC).", "searches for saddles and their ends with a learned potential, and not DFT (81 atoms): 36 s on one shared H100.", "rev-vdW-DF2 force constants of an adsorbate by finite differences in our DFT code, 3 runs (81 atoms): 630 to 1,264 s each on 16 vCPUs (AMD EPYC, Intel Xeon)."]}